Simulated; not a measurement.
{"formula": "WMnB", "space_group": "Pmma", "property": "magnetic ground state among collinear orders", "method": {"name": "r²SCAN", "program": "dft", "known_error": "On metals of V to Ni other than oxides and halides in our tests, it told rightly whether a magnet has a net moment or is an antiferromagnet in 82 of 96, made strong magnets' net moments 14% too large on average, and gave moments to 13 of 22 that have no magnetic order. Its competing phases and elements may have used any of our builds. Put on one zero, their energies agreed within 0.13 meV per atom in nine of ten, but about one magnetic run in fifty ended in another state."}, "notes": ["The moments are spins alone, and a site's is that within a sphere whose radius is about 0.4 of its atom's shortest bond.", "A label such as W1 counts that element's sites, in the structure's order.", "The values with spin–orbit coupling rest on a further run, with no atom moved and the spins started along c. All the others leave it out.", "Plain r²SCAN's moments in the antiferromagnetic metals that we tested were about right where the measured ones are large, but 1 to 2 μB too high where those are about 2 μB or less. Plain r²SCAN also gives moments, small or large, to many metals that have no magnetic order."], "caution": "Some of these results are doubtful; see the notes after them.", "values": {"magnetic_order": "antiferromagnetic", "kind_of_order_is_decided_in_this_method": true, "net_moment_μB_per_formula_unit": 0.0, "site_moments_μB": {"W1": [0.04, -0.04], "W2": [0.07, -0.07], "Mn1": [2.05, -2.05], "Mn2": [1.68, -1.68], "B1": [0.04, -0.04]}, "with_spin_orbit": {"sizes_of_spin_moments_μB": {"Mn": {"from": 1.67, "to": 2.04}}}, "without_it_on_the_same_k_points": {"sizes_of_spin_moments_μB": {"Mn": {"from": 1.67, "to": 2.05}}}, "list_of_orders": [{"order": "the ground state's order (spins opposed in all of the Mn1–Mn2 pairs at 2.53 Å, all of the Mn2–Mn2 pairs at 2.68 Å and all of the Mn1–Mn1 pairs at 5.64 Å)", "energy_meV_per_magnetic_atom": -15.8}, {"order": "spins opposed in half of the Mn1–Mn2 pairs at 2.53 Å, all of the Mn2–Mn2 pairs at 2.68 Å and all of the Mn1–Mn1 pairs at 5.64 Å", "energy_meV_per_magnetic_atom": -7.4}, {"order": "spins opposed in 3/4 of the Mn1–Mn2 pairs at 2.53 Å, half of the Mn2–Mn2 pairs at 2.68 Å and all of the Mn1–Mn1 pairs at 5.64 Å", "energy_meV_per_magnetic_atom": -7.3}, {"order": "spins opposed in all of the Mn1–Mn2 pairs at 2.53 Å, none of the Mn2–Mn2 pairs at 2.68 Å and none of the Mn1–Mn1 pairs at 5.64 Å", "energy_meV_per_magnetic_atom": 0}]}, "structure": {"cell": {"a": 10.226, "b": 3.14, "c": 5.962}, "sites": [["W", "2e", 0.25, 0, 0.1452], ["W", "4i", 0.0454, 0, 0.7668], ["Mn", "2f", 0.25, 0.5, 0.7977], ["Mn", "4j", 0.1251, 0.5, 0.4297], ["B", "2e", 0.25, 0, 0.5515], ["B", "4j", 0.0876, 0.5, 0.0531]], "relaxed_in": "r²SCAN", "starting_structure": "a calculated one from the Alexandria database"}, "ground_state": {"method": "r²SCAN", "program": "dft", "energy_above_hull_meV_per_atom": 47}, "notes_on_the_results": {"notes": ["By their coarse meshes of k-points, the list's energies can be several meV off.", "Another structure of this formula, one built by analogy with a form of WFeB, in space group Pnma, lies 42 meV per atom below the crystal.", "Spins are opposed in all of the Mn1–Mn2 pairs at 2.54 Å and in none of the Mn2–Mn2 pairs at 2.56 Å. The spins form alternating (100) layers, 1.3 to 2.6 Å apart.", "This is the lowest state found from 33 collinear starts. The list's distances and energies, per Mn, are from rougher runs with fewer k-points, on the structure relaxed from parallel spins. With the two compared states relaxed and with the full k-points, this state lies 116 meV per Mn below parallel spins. The list leaves out further states, from −6.1 up.", "By our own fit to the orders' energies, the couplings compete. So a non-collinear order, which this search leaves out, may be lower."]}}